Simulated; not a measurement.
{"formula": "IrAsP", "space_group": "P2_1/c", "property": "Bader charges", "method": {"name": "r²SCAN, with Bader's analysis of the density", "program": "our DFT code", "known_error": "In our tests on over 100 crystals, our DFT code's and VASP's mean charges of an element differed by 0.01 e in the median, and by about 0.3 e at most, in perchlorates, where our DFT code's match a calculation with all the electrons."}, "notes": ["A Bader charge is not an oxidation state: in a salt it's usually smaller, and in an alloy it also counts how the atoms share the space.", "Our own script averages the atoms' charges, and gives any maximum of the density on a bond between two like atoms of a non-metal or metalloid to those atoms.", "The values leave out spin–orbit coupling.", "The remaining notes are on the crystal's structure and ground state.", "The crystal lies 77 meV per atom above another structure of this formula, one from Alexandria in space group P2_1/c too but with its atoms arranged differently."], "caution": "The crystal's structure or ground state is in some doubt; see the notes after the results.", "structure": {"cell": {"a": 5.921, "b": 5.953, "c": 6.042, "beta": 112.52}, "sites": [["Ir", "4e", 0.2382, 0.0077, 0.2115], ["As", "4e", 0.1676, 0.6247, 0.31], ["P", "4e", 0.3464, 0.1236, 0.6225]], "relaxed_in": "r²SCAN", "starting_structure": "a calculated one from the Open Quantum Materials Database"}, "values": {"mean_charges_e": {"Ir": -0.18, "As": 0.19, "P": -0.01}, "mean_basin_volumes_Å3": {"Ir": 17.4, "As": 16.3, "P": 15.5}}, "ground_state": {"method": "r²SCAN", "program": "our DFT code", "energy_above_hull_meV_per_atom": 77, "magnetic_order": "none"}, "notes_on_the_results": {"notes": ["The remaining notes are on the crystal's structure and ground state.", "In r²SCAN, a gap as narrow as this crystal's is often half the real one, or less."]}, "run_times": {"this_property": ["Our DFT code, r²SCAN single point with Bader charges (12 atoms, 192 k-points): 33 s on 4 vCPUs (Intel Xeon)."]}}